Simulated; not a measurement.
{"title": "On bare bixbyite In₂O₃(111), one In atom takes 1 dmae", "sort": "removal by an acid", "process": "A model of a step in thermal atomic layer etching. Materials and reagents are varied systematically, so this pair needn't be a known or workable etch.", "surface": "bare bixbyite In₂O₃(111). The reacting atom is one of the top In atoms, chosen for its low coordination. It starts with 5 O as neighbours.", "notation": "Each energy is that of its equation's right side less the left, so it's negative where energy is released. What isn't in square brackets is a gas. dmae is 2-dimethylaminoethoxide.", "series": [{"series": "On oxides, a metal atom takes 1 dmae", "what_changes": "the surface", "here": "bare bixbyite In₂O₃(111)"}, {"series": "On the (111) face of a bixbyite oxide, a metal atom takes 1 dmae", "what_changes": "the compound", "here": "In₂O₃"}, {"series": "On bare bixbyite In₂O₃(111), one In atom takes 1 of an anionic ligand", "what_changes": "the ligand", "here": "dmae"}, {"series": "On bare bixbyite In₂O₃(111), one In atom takes one dmae after another", "what_changes": "their number", "here": 1}], "method": {"slab": "The slab was cut from the bulk crystal, with 3 trilayers, of which the lowest is held. Its back is bare and relaxed. For this record DFT relaxed all but the 40 held atoms of the slab's 120 (In₄₈O₇₂), in a periodic cell of 14.32 by 14.32 Å at 120° (1.78 nm²) that is 27.5 Å high.", "dft": "Plane-wave PAW DFT in our DFT code, with a cutoff of 570 eV (around which the plane waves fade out), the Γ point alone, Gaussian smearing of 0.02 eV and a dipole correction. Each gas is one molecule in a box, at the same cutoff. Structures were converged on r²SCAN+rVV10's own forces, to 0.03 eV/Å unless a doubt says otherwise, by our optimiser, in which a learned potential only chooses the next point. Each energy is then a single point with a search for lower electronic states, magnetic ones included. The values in HSE06-D3(BJ), rev-vdW-DF2, RPBE and ωB97M-V are such single points on r²SCAN+rVV10's structures, and not those methods' own minima or saddles. RPBE has no dispersion term, so can put a state that dispersion binds, as it does a large adsorbed molecule, far too high.", "search": "Each changed surface was searched with the potential PET-MAD-S 1.6, learned from r²SCAN without spin, with D3(BJ) added, in 432 relaxations from random starts, short hot dynamics, ligands placed anew, hops of anions and hops of protons. Only forms in which every ligand is whole and bonded to the reacting atom, and no other metal atom has moved by over 1.6 Å, were counted. Those counts include a deeper search, from new starts and with more moves of anions, for the surface with 1 dmae on its In atom and 1 H on its O atoms. Molecules' shapes and spins were searched with the learned potential OrbMol-v2. DFT relaxed the lowest one or few of each, and its own lowest is given. A lower form may exist."}, "known_errors": ["This sort missed our check against whether acetylacetone etches oxide powders continuously, a little or not at all, which tests only an order. Over 9 cases, the energy of an atom's whole removal from one flat face in r²SCAN+rVV10 put 7 of 20 like pairs (35%) in the measured order, where the mark was 75% and chance gives 50%. So these energies alone don't tell which oxides an acid etches. No other acid was tested. Split afterwards, 4 of 6 pairs of one valence were right, but only 3 of the other 14. The likely reason is that these energies lack the entropy of the gas that is used up, and so favour a metal that takes more ligands.", "A search with twice the effort and another seed led DFT to a form of one of the changed surfaces over 0.1 eV lower in 11 of 46 repeated cases (by up to 1.33 eV). Those repeats were made without any deeper search. On halides, slabs with 1.5 to 2.1 times the atoms changed 12 cases' energies by 0.076 eV on average (2.1% of their mean size), and by at most 0.22. VASP, on the same structures and where it found the same total moments, changed 26 cases' energies by 0.035 eV on average (1.3% of their mean size), and by at most 0.18. A finer k-mesh changed 24 cases' energies by 0.007 eV on average (0.2% of their mean size), and by at most 0.08.", "With two or more ligands on the atom, one search alone can miss a far lower form. ", "Molecules and crystals passed our check of the changes between like cases, against measured or tabulated enthalpies, which include the vibrations that these energies lack. r²SCAN+rVV10's mean errors, with their shares of the enthalpies' mean size, were 0.17 eV (5%) for 19 sublimations of halides, 0.10 eV (9%) for 13 gaseous dimers and adducts, 0.31 eV (33%) for 9 gas reactions that each exchange two to four F for Cl (half of it from InF₃ alone) and 0.33 eV (35%) for 4 reactions that form gaseous acetylacetonates. In the first two groups its values mostly lie above the enthalpies. On r²SCAN+rVV10's structures the four shares were 4, 8, 50 and 52% in HSE06-D3(BJ); 11, 10, 39 and 46% in rev-vdW-DF2; 43, 42, 41 and 53% in RPBE; 4, 5, 35 and 24% in ωB97M-V.", "Energies are electronic ones, extrapolated to no smearing, with no zero-point, thermal or entropy terms and no spin–orbit coupling. They hold for this slab and coverage, and the slab's size wasn't varied for this case.", "These are differences between minima. No barrier was calculated, nor any decomposition of the ligands, and each gas is the one written molecule, though some would condense or form larger ones."], "values": [{"quantity": "energy to take up the last ligand from its acid", "definition": "[the starting surface] + Hdmae → [the surface with 1 dmae on its In atom and 1 H on its O atoms]", "eV": {"r²SCAN+rVV10": -2.48, "HSE06-D3(BJ)": -2.34, "rev-vdW-DF2": -2.05, "RPBE": -0.73, "ωB97M-V": -2.56}, "agreement": "The 4 methods with dispersion agree on the sign, and span 0.51 eV, or 21% of r²SCAN+rVV10's value. RPBE, without dispersion, has the same sign as r²SCAN+rVV10."}], "states": {"about": "All of these are r²SCAN+rVV10's, unless a key names another method. An atom's number is its place in the cell, and a bonded neighbour is any atom within about 1.3 times the sum of the covalent radii. A slab's gap and edges are those of the whole thin slab at its k-points, surface states and underside included, so they aren't the material's own. The dipole is the whole cell's, and is positive where its positive end is on top. Numbers differ from state to state. Positions are those of the reacting atom, its ligands and their bonded neighbours, or of the atoms around a vacancy, with the vacuum along +z.", "each": [{"state": "the starting surface", "formula": "In₄₈O₇₂", "bonded_neighbours_Å": {"In107": "O116 2.10, O78 2.13, O109 2.13, O110 2.15, O89 2.30"}, "bonds_that_tie_it_to_the_surface_Å": {"In107": [2.1, 2.13, 2.13, 2.15, 2.3]}, "bader_charges_e": {"In107": 1.91}, "gap_eV": {"r²SCAN+rVV10": 1.42, "HSE06-D3(BJ)": 2.39}, "band_edges_from_the_vacuum_eV": {"r²SCAN+rVV10": {"highest_filled": -6.51, "lowest_empty": -5.09}, "HSE06-D3(BJ)": {"highest_filled": -7.19, "lowest_empty": -4.8}}, "dipole_e_Å": 0.0, "positions_Å": "O78 5.51 3.12 10.99; O89 3.23 4.23 12.35; In107 5.17 3.21 13.09; O109 6.97 2.15 13.48; O110 5.53 5.29 13.48; O116 3.66 1.83 13.58"}, {"state": "the surface with 1 dmae on its In atom and 1 H on its O atoms", "formula": "In₄₈C₄H₁₁NO₇₃", "other_starts_relaxed_by_dft_lie_higher_by_eV": [0.16, 0.36, 0.41], "bonded_neighbours_Å": {"In107": "O116 2.13, O110 2.15, O109 2.18, O78 2.22, O89 2.32, N124 2.51", "H137": "O119 0.96"}, "bonds_that_tie_it_to_the_surface_Å": {"In107": [2.13, 2.15, 2.18, 2.22, 2.32]}, "ligands'_bonds_to_metal_atoms_Å": ["dmae: O121–In102 2.28, O121–In105 2.31, N124–In107 2.51"], "rise_from_its_starting_place_Å": 0.1, "bader_charges_e": {"In107": 1.93, "O121": -1.22, "N124": -1.03, "sum over the ligands": -0.63}, "gap_eV": {"r²SCAN+rVV10": 1.44, "HSE06-D3(BJ)": 2.42}, "band_edges_from_the_vacuum_eV": {"r²SCAN+rVV10": {"highest_filled": -5.8, "lowest_empty": -4.36}, "HSE06-D3(BJ)": {"highest_filled": -6.5, "lowest_empty": -4.08}}, "dipole_e_Å": 0.7, "positions_Å": "O78 5.60 3.07 11.02; O89 3.32 4.12 12.11; In102 3.54 6.10 12.95; In105 1.91 2.92 13.09; In107 5.16 3.23 13.19; O109 7.02 2.12 13.50; O110 5.51 5.33 13.40; O116 3.65 1.79 13.60; O119 0.02 2.01 14.08; O121 2.46 4.73 14.42; C122 2.79 4.70 15.79; C123 3.59 3.48 16.21; N124 4.97 3.34 15.70; C125 5.83 4.40 16.24; C126 5.47 2.04 16.15; H127 1.87 4.69 16.40; H128 3.33 5.62 16.06; H129 3.05 2.58 15.90; H130 3.63 3.47 17.32; H131 5.48 5.38 15.91; H132 6.84 4.26 15.87; H133 5.85 4.36 17.34; H134 5.41 1.97 17.25; H135 4.88 1.25 15.70; H136 6.51 1.93 15.83; H137 -0.13 1.99 15.03"}, {"state": "Hdmae", "formula": "C₄H₁₁NO", "bonded_neighbours_Å": {"H1": "O2 0.97"}, "bader_charges_e": {"H1": 0.57, "O2": -1.14, "N5": -1.05}}]}, "run_times": ["r²SCAN+rVV10 relaxation in our DFT code, with the learned potential PET-MAD choosing the steps, 5 runs (120 to 137 atoms): 43 to 197 s each on 16 vCPUs (AMD EPYC, Intel Xeon).", "r²SCAN+rVV10 single point in our DFT code, with a search for lower electronic states, 5 runs (120 to 137 atoms): 70 to 365 s each on 16 vCPUs (AMD EPYC, Intel Xeon).", "search for low forms with the learned potential PET-MAD and D3(BJ), 3 runs (122 to 137 atoms): 1,758 to 2,886 s each on 16 vCPUs (AMD EPYC).", "search for low forms with the learned potential PET-MAD and D3(BJ), 2 runs (120 to 122 atoms): 1,525 to 2,192 s each on 32 vCPUs (AMD EPYC).", "rev-vdW-DF2 single point in our DFT code, with a search for lower electronic states, 2 runs (120 to 137 atoms): 56 to 172 s each on 16 vCPUs (AMD EPYC, Intel Xeon).", "RPBE single point in our DFT code, with a search for lower electronic states, 2 runs (120 to 137 atoms): 35 to 85 s each on 16 vCPUs (AMD EPYC, Intel Xeon).", "HSE06-D3(BJ) single point in our DFT code, with a search for lower electronic states (120 atoms): 15 s on one H100.", "ωB97M-V single point in our DFT code, with a search for lower electronic states (120 atoms): 31 s on one H200.", "HSE06-D3(BJ) single point in our DFT code, with a search for lower electronic states (137 atoms): 689 s on 16 vCPUs (Intel Xeon).", "ωB97M-V single point in our DFT code, with a search for lower electronic states (137 atoms): 2,660 s on 16 vCPUs (Intel Xeon).", "search for a molecule's low forms with the learned potential OrbMol-v2 (17 atoms): 43 s on 8 vCPUs (AMD EPYC).", "r²SCAN+rVV10 relaxation of a molecule in our DFT code, with the learned potential OrbMol-v2 choosing the steps (17 atoms): 22 s on 16 vCPUs (AMD EPYC).", "r²SCAN+rVV10 single point of a molecule in our DFT code, with a search for lower electronic states (17 atoms): 51 s on 8 vCPUs (AMD EPYC).", "rev-vdW-DF2 single point of a molecule in our DFT code, with a search for lower electronic states (17 atoms): 31 s on 8 vCPUs (AMD EPYC).", "RPBE single point of a molecule in our DFT code, with a search for lower electronic states (17 atoms): 18 s on 8 vCPUs (AMD EPYC).", "HSE06-D3(BJ) single point of a molecule in our DFT code, with a search for lower electronic states (17 atoms): 17 s on one H200.", "ωB97M-V single point of a molecule in our DFT code, with a search for lower electronic states (17 atoms): 19 s on one H200."]}